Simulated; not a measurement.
{"material": "amorphous SiO₂/largely crystalline HfO₂ with an oxide layer of 75% Na and 25% Tb", "family": "dipole layers between amorphous silica and largely crystalline hafnia", "design": {"dopant": "Na", "codopant": "Tb", "share": 25}, "added_cations_1e14_per_cm2": {"Na": 5.44, "Tb": 1.81}, "method": "Learned potentials made this structure. NEP89 quenched the two films, and PET-MAD relaxed them, and then, with every mass set to 25 u, melted the middle of the stack at 5000 K, held it at 3200 K for 4.5 ps, cooled it to 1400 K in 9 ps and then to 100 K, and relaxed it. r²SCAN in our DFT code at 500 eV (PAW, Γ point, dipole correction) then relaxed it for up to 12 steps, towards 0.12 eV/Å. Atoms tagged 0 stayed where the potentials put them, and those tagged 2 moved as one body. The undoped stacks' and crystalline oxides' values were calculated beforehand in our DFT code, with the same PAW files. A threshold shift is the vacuum step of a blank, which is the same stack with a layer of HfO₂, less this stack's. The learned potential is poor for open 4f shells, so it melted Y in place of Tb, and only the DFT relaxation tells the two apart. There Tb is trivalent, with its 4f electrons held in the core, so their levels are left out of the gap.", "check_against_measurements": "This method missed its check: for six elements, differences between mean shifts were 0.32 V off, where 0.25 was allowed and predicting no change gives 0.44. That supports a large change's direction, and not its size. The other quantities are unchecked. No measured shift was compared for Na. No measured shift was compared for Tb.", "limits": "There is no silicon channel, gate metal or fixed charge, and the layer was put at the interface by hand. The potentials have no explicit long-range electrostatics. PET-MAD's energies favour large dipoles more than r²SCAN's do, so it probably exaggerates differences between layers. The slab's free faces can set its gap. The melt's height is fixed by an assumed volume for each oxide, which the added thickness mostly repeats.", "note": "This is one small glass. Its step scatters from glass to glass by 0.6 to 1.2 V, depending on the layer, so only the mean of many is a prediction. A state's shares are as our DFT code divides it among the atoms, and another division would give other shares.", "caution": "Some of these results are doubtful; see the notes after them.", "zero_of_the_shifts": "The blank only adds HfO₂ to HfO₂, which should shift nothing, yet its vacuum step lies 0.26 ± 0.05 V from that of the stack with no layer, for an unknown cause. So the zero of these shifts is unsure by about that much, and those from the blank were mostly more negative than the measured ones.", "threshold_shift_of_all_cells_V": {"mean": -1.317, "standard_error": 0.083, "cells": 126, "mean_from_the_stack_with_no_layer": -1.059}, "r2SCAN": {"vacuum_step_hafnia_less_silica_eV": -1.036, "slab_gap_eV": 3.866, "highest_filled_state_shares": {"O": 0.92, "Si": 0.01, "Hf": 0.04, "Tb": 0.02, "Na": 0.01}, "lowest_empty_state_shares": {"O": 0.4, "Si": 0.0, "Hf": 0.6, "Tb": 0.0, "Na": 0.0}, "threshold_shift_V": -0.644, "largest_force_left_eV_per_angstrom": 0.219, "dopants": {"Na": {"effective_coordination_number": 3.74, "oxygen_bond_angstrom": 2.31, "share_of_its_oxygens_on_Si": 0.72, "share_of_its_oxygens_on_Hf": 0.28}, "Tb": {"effective_coordination_number": 5.16, "oxygen_bond_angstrom": 2.27, "share_of_its_oxygens_on_Si": 0.56, "share_of_its_oxygens_on_Hf": 0.56}}, "Si_O_Si_bridges": 42, "oxygens_on_one_Si": 12, "O_O_bonds": 0}, "structure_from_the_learned_potentials": {"cell_angstrom": [10.5, 10.5, 29.0], "elements": "O O Si O O Si O Si Si O O O Si O O O O O O O O O O Si O O O O O Si Si O Si Si O O O O Si O O O O Si Si O Si Si Si O O Si Si O Si O O O Si O O O Si O Si O O Si O O O Si O O Hf O O O Hf O Hf O O O O O O Hf O O Hf O O O O O Hf O Hf O Hf O Hf O Hf Hf O Hf Hf Hf O Hf O O Hf O O Hf O Hf O Hf O O O O O O O O Hf Hf O Hf O O O O Hf O Hf O O O Tb O O Na O Na Na O O Na Na O Na Tb", "tags": "10111001000001111011110001100110010111100010001010000010110100100001101012122121121112211211112112221122221222212121212211221221111211122221121211111111111111", "positions_angstrom": [[7.03, 7.708, 11.865], [4.267, 9.809, 9.096], [2.084, 10.344, 11.978], [7.836, 1.928, 15.22], [3.136, 10.499, 13.223], [1.011, 0.326, 7.049], [6.202, 9.382, 7.176], [7.659, 0.155, 12.164], [4.406, 6.244, 7.518], [1.91, 1.123, 5.947], [3.037, 5.492, 7.908], [6.726, 3.792, 5.488], [10.164, 8.204, 6.936], [0.966, 6.266, 10.445], [8.312, 10.281, 13.588], [2.705, 0.897, 10.746], [8.504, 4.18, 11.479], [7.624, 4.59, 7.906], [2.573, 6.865, 13.725], [5.881, 8.627, 14.218], [8.584, 6.391, 18.377], [2.209, 9.12, 10.818], [8.337, 10.475, 8.166], [10.288, 6.881, 9.478], [7.386, 8.302, 9.215], [1.99, 3.994, 9.69], [8.48, 9.8, 11.039], [5.408, 3.419, 7.77], [9.9, 5.67, 8.472], [3.848, 6.42, 12.821], [5.782, 8.561, 12.642], [10.489, 1.35, 7.754], [3.357, 1.663, 6.474], [1.891, 5.005, 10.966], [8.288, 2.269, 6.834], [1.197, 4.244, 12.253], [3.313, 5.557, 11.488], [2.234, 2.353, 13.973], [8.01, 8.296, 10.702], [9.252, 4.658, 5.984], [2.946, 2.609, 7.755], [0.332, 9.541, 6.323], [5.038, 5.605, 13.525], [2.288, 4.052, 8.083], [7.985, 3.82, 6.516], [8.599, 2.178, 9.47], [7.907, 2.948, 10.742], [4.647, 9.438, 7.555], [2.758, 10.142, 9.654], [0.233, 6.815, 6.301], [1.908, 10.267, 8.273], [6.268, 4.406, 8.759], [8.918, 1.454, 8.073], [4.84, 5.424, 6.152], [1.151, 3.547, 13.778], [10.433, 8.205, 8.55], [4.887, 1.846, 13.839], [6.429, 3.623, 10.16], [7.622, 9.087, 7.83], [9.21, 7.211, 10.653], [4.16, 0.255, 6.702], [5.475, 5.844, 8.726], [9.291, 2.594, 15.31], [4.175, 7.852, 7.308], [10.364, 5.351, 6.94], [8.543, 8.26, 6.777], [1.026, 4.237, 7.082], [3.48, 1.28, 14.249], [3.478, 0.751, 15.818], [4.233, 2.712, 5.558], [7.459, 1.712, 11.738], [5.255, 3.833, 6.173], [1.34, 4.714, 14.883], [6.704, 0.821, 23.452], [6.827, 5.888, 19.276], [6.707, 4.321, 23.462], [1.453, 0.819, 23.452], [5.482, 0.763, 19.858], [2.748, 9.562, 23.083], [5.726, 6.14, 17.675], [9.323, 8.01, 17.157], [9.474, 2.569, 21.692], [8.925, 9.985, 16.372], [0.262, 0.712, 19.839], [9.164, 4.019, 16.119], [9.146, 7.821, 23.504], [6.752, 6.068, 21.5], [4.433, 7.713, 17.989], [5.537, 4.332, 19.882], [6.749, 9.571, 21.494], [1.568, 6.028, 19.339], [10.333, 2.639, 18.165], [5.922, 7.862, 19.698], [3.321, 7.026, 16.491], [6.753, 2.578, 21.498], [10.116, 2.979, 13.907], [9.562, 4.581, 17.955], [1.501, 6.065, 21.5], [2.751, 2.565, 23.086], [6.705, 7.822, 23.453], [6.861, 9.723, 19.321], [0.553, 6.106, 17.489], [8.0, 9.568, 23.078], [4.221, 9.564, 21.692], [0.087, 0.819, 21.978], [8.001, 2.567, 23.082], [5.74, 9.704, 17.527], [8.001, 6.068, 23.085], [2.75, 6.063, 23.087], [0.086, 7.818, 21.979], [3.894, 7.815, 23.51], [4.159, 0.684, 17.684], [3.899, 4.314, 23.512], [7.854, 1.097, 18.775], [5.335, 7.816, 21.982], [7.759, 7.838, 16.098], [4.223, 6.066, 21.699], [6.487, 2.554, 19.294], [1.453, 7.815, 23.455], [0.09, 4.318, 21.983], [0.531, 9.638, 17.691], [1.566, 9.624, 19.351], [9.145, 0.816, 23.503], [9.472, 9.569, 21.687], [4.464, 7.803, 12.125], [3.893, 0.81, 23.505], [1.503, 2.575, 21.499], [0.229, 7.994, 15.409], [0.643, 7.852, 19.833], [2.603, 1.233, 18.812], [1.682, 6.596, 15.484], [5.34, 4.318, 21.986], [3.322, 6.86, 19.305], [1.391, 2.688, 19.401], [2.449, 4.22, 18.829], [4.226, 2.568, 21.699], [1.499, 9.566, 21.496], [9.149, 4.316, 23.506], [5.335, 0.816, 21.98], [8.629, 9.138, 18.764], [9.666, 0.664, 17.882], [1.456, 4.318, 23.46], [10.324, 1.464, 15.949], [9.473, 6.068, 21.696], [10.352, 10.123, 14.603], [3.351, 9.391, 18.464], [7.835, 4.032, 18.864], [9.778, 5.606, 12.393], [5.276, 2.353, 17.724], [6.024, 6.655, 15.322], [4.29, 4.408, 17.761], [6.098, 10.078, 12.057], [0.146, 4.497, 19.876], [4.878, 1.55, 11.594], [6.252, 3.338, 14.45], [0.638, 10.412, 12.609], [6.464, 5.437, 11.749], [6.994, 10.018, 15.462]]}, "structure_after_r2SCAN": {"cell_angstrom": [10.5, 10.5, 29.0], "elements": "O O Si O O Si O Si Si O O O Si O O O O O O O O O O Si O O O O O Si Si O Si Si O O O O Si O O O O Si Si O Si Si Si O O Si Si O Si O O O Si O O O Si O Si O O Si O O O Si O O Hf O O O Hf O Hf O O O O O O Hf O O Hf O O O O O Hf O Hf O Hf O Hf O Hf Hf O Hf Hf Hf O Hf O O Hf O O Hf O Hf O Hf O O O O O O O O Hf Hf O Hf O O O O Hf O Hf O O O Tb O O Na O Na Na O O Na Na O Na Tb", "tags": "10111001000001111011110001100110010111100010001010000010110100100001101012122121121112211211112112221122221222212121212211221221111211122221121211111111111111", "positions_angstrom": [[7.079, 7.854, 11.871], [4.267, 9.809, 9.096], [1.92, 10.637, 11.826], [7.548, 2.415, 14.817], [2.763, 10.742, 13.24], [1.011, 0.326, 7.049], [6.202, 9.382, 7.176], [7.731, 0.315, 12.025], [4.406, 6.244, 7.518], [1.91, 1.123, 5.947], [3.037, 5.492, 7.908], [6.726, 3.792, 5.488], [10.164, 8.204, 6.936], [1.042, 6.369, 10.358], [8.404, 10.524, 13.44], [2.76, 1.027, 10.622], [8.544, 4.396, 11.203], [7.624, 4.59, 7.906], [2.55, 7.092, 13.433], [5.784, 8.853, 14.099], [8.605, 7.011, 18.103], [2.107, 9.286, 10.834], [8.337, 10.475, 8.166], [10.288, 6.881, 9.478], [7.386, 8.302, 9.215], [2.005, 4.025, 9.687], [8.509, 9.9, 10.92], [5.408, 3.419, 7.77], [9.9, 5.67, 8.472], [3.873, 6.633, 12.624], [5.792, 8.746, 12.523], [10.489, 1.35, 7.754], [3.357, 1.663, 6.474], [1.958, 5.123, 10.892], [8.288, 2.269, 6.834], [1.255, 4.455, 12.195], [3.404, 5.694, 11.32], [1.794, 2.519, 14.03], [8.056, 8.375, 10.679], [9.252, 4.658, 5.984], [2.946, 2.609, 7.755], [0.332, 9.541, 6.323], [5.044, 5.864, 13.408], [2.288, 4.052, 8.083], [7.985, 3.82, 6.516], [8.599, 2.178, 9.47], [7.948, 3.067, 10.67], [4.647, 9.438, 7.555], [2.769, 10.189, 9.639], [0.233, 6.815, 6.301], [1.908, 10.267, 8.273], [6.268, 4.406, 8.759], [8.918, 1.454, 8.073], [4.84, 5.424, 6.152], [0.975, 3.897, 13.723], [10.433, 8.205, 8.55], [4.392, 2.394, 13.257], [6.398, 3.621, 10.151], [7.622, 9.087, 7.83], [9.239, 7.268, 10.662], [4.16, 0.255, 6.702], [5.475, 5.844, 8.726], [8.95, 3.152, 14.989], [4.175, 7.852, 7.308], [10.364, 5.351, 6.94], [8.543, 8.26, 6.777], [1.026, 4.237, 7.082], [3.232, 1.658, 14.009], [3.585, 1.262, 15.559], [4.233, 2.712, 5.558], [7.529, 1.883, 11.707], [5.255, 3.833, 6.173], [1.224, 5.087, 14.785], [6.702, 1.482, 23.048], [6.825, 6.54, 18.918], [6.706, 4.982, 23.058], [1.451, 1.48, 23.048], [5.449, 1.408, 19.432], [2.747, 10.223, 22.679], [5.749, 6.784, 17.298], [9.437, 8.577, 16.886], [9.472, 3.23, 21.289], [8.962, 10.504, 16.087], [0.259, 1.373, 19.447], [8.799, 4.564, 15.831], [9.144, 8.482, 23.1], [6.75, 6.729, 21.096], [4.417, 8.316, 17.605], [5.511, 4.983, 19.483], [6.747, 10.232, 21.091], [1.566, 6.677, 18.946], [10.343, 3.287, 17.774], [5.907, 8.497, 19.333], [3.22, 7.538, 16.22], [6.752, 3.239, 21.094], [9.859, 3.592, 13.658], [9.51, 5.175, 17.577], [1.499, 6.726, 21.096], [2.749, 3.226, 22.682], [6.703, 8.483, 23.049], [6.882, 10.344, 18.962], [0.478, 6.713, 17.109], [7.999, 10.229, 22.674], [4.219, 10.225, 21.289], [0.085, 1.48, 21.574], [8.0, 3.228, 22.678], [5.765, 10.261, 17.199], [8.0, 6.729, 22.681], [2.748, 6.724, 22.684], [0.084, 8.479, 21.575], [3.892, 8.476, 23.106], [4.236, 1.303, 17.43], [3.897, 4.975, 23.108], [7.818, 1.732, 18.404], [5.333, 8.477, 21.578], [7.911, 8.296, 15.788], [4.222, 6.727, 21.295], [6.468, 3.224, 18.898], [1.451, 8.476, 23.051], [0.088, 4.98, 21.579], [0.6, 10.338, 17.276], [1.588, 10.294, 18.953], [9.144, 1.477, 23.1], [9.471, 10.23, 21.283], [4.505, 8.003, 11.909], [3.892, 1.471, 23.102], [1.502, 3.236, 21.095], [0.307, 8.557, 15.102], [0.635, 8.511, 19.388], [2.628, 1.868, 18.472], [1.634, 7.06, 15.192], [5.338, 4.979, 21.582], [3.334, 7.484, 18.955], [1.395, 3.345, 18.996], [2.422, 4.874, 18.385], [4.224, 3.229, 21.295], [1.498, 10.227, 21.092], [9.147, 4.977, 23.102], [5.333, 1.477, 21.576], [8.661, 9.781, 18.453], [9.623, 1.282, 17.556], [1.455, 4.979, 23.057], [10.031, 2.108, 15.655], [9.472, 6.729, 21.292], [10.491, 10.722, 14.389], [3.373, 10.009, 18.111], [7.841, 4.67, 18.57], [9.714, 5.72, 12.395], [5.284, 3.035, 17.311], [6.341, 6.889, 15.073], [4.269, 5.088, 17.346], [6.151, 10.261, 11.944], [0.15, 5.14, 19.485], [4.933, 1.801, 11.239], [5.714, 3.654, 14.414], [0.43, 10.925, 12.228], [6.465, 5.557, 11.644], [7.019, 10.316, 15.204]]}, "notes_on_the_results": {"known_limit": "Where our DFT code holds a lanthanide's 4f shell in the core, it uses pslibrary's PAW files with an added f projector. That projector was set by agreement with VASP, so a repeat in VASP isn't wholly independent. "}, "run_times": ["melt and quench of 2 cells with the learned potential PET-MAD, 64 runs (158 atoms): 2,491 to 6,196 s each on 4 vCPUs (AMD EPYC, Intel Xeon).", "r²SCAN relaxation in our DFT code, 127 runs (158 atoms): 100 to 1,220 s each on 16 vCPUs (AMD EPYC, Intel Xeon).", "HSE06 single point in our DFT code, 4 runs (158 atoms): 748 to 918 s each on 16 vCPUs (Intel Xeon)."]}